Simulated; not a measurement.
{"formula": "Ca3AlP3", "space_group": "Pnma", "property": "point defect", "of": {"defect": "Si on Al's site"}, "method": {"name": "HSE06 supercell at one k-point, with the atoms held where r²SCAN left them after a search in PBEsol, and corrected for its size", "program": "VASP 6.6.1, with our DFT code for the band gap and the permittivities, and pydefect 0.10.1 for the correction"}, "notes": ["Charges from +1 to −1 were calculated, in a supercell of 84 atoms whose images lie 12.0 Å apart. There, at one mean-value k-point, away from Γ, VASP relaxed ten defect structures with PBEsol, and then, with r²SCAN, the best at each charge that the defect held. A relaxation stops, often at its first step in the second functional, once it is predicted to gain under 4 meV more in the first or 8 meV in the second, and that gain is counted. One that runs out of steps may have up to 50 meV left. The size correction (after Kumagai and Oba) uses a static permittivity of 15.0 to 16.9 by axis.", "Only the nearest neighbours are listed, so longer bonds may be left out.", "The remaining notes are on the crystal's structure and ground state.", "The gap in r²SCAN is typically 20 to 30% too narrow, by our tests."], "caution": "Some of these results are doubtful; see the notes after them.", "structure": {"cell": {"a": 11.985, "b": 4.072, "c": 13.081}, "sites": [["Ca", "4c", 0.0716, 0.25, 0.1043], ["Ca", "4c", 0.2732, 0.25, 0.2902], ["Ca", "4c", 0.3548, 0.25, 0.001], ["Al", "4c", 0.0568, 0.25, 0.7027], ["P", "4c", 0.0414, 0.25, 0.3506], ["P", "4c", 0.0976, 0.25, 0.8822], ["P", "4c", 0.24, 0.25, 0.6271]], "relaxed_in": "r²SCAN", "starting_structure": "a calculated one from the Alexandria database"}, "values": {"host_band_gap_eV": 1.56, "stable_charges": [1, 0], "further_charges_may_be_stable": true, "transition_levels": [{"charges": "+1/0", "above_valence_band_eV": 1.53, "below_conduction_band_eV": 0.03}]}, "ground_state": {"method": "r²SCAN", "program": "our DFT code", "energy_above_hull_meV_per_atom": 0, "magnetic_order": "none"}, "notes_on_the_results": {"notes": ["VASP then ran HSE06 on three of the defect's structures and on the perfect cell, with the atoms held. Those are the states that were stable in r²SCAN or might become so, and the hybrid hasn't tested any other charge. The valence-band top is the perfect cell's highest level, moved by r²SCAN's step from its k-point to the true top, and the gap of 1.6 eV is HSE06's by our DFT code.", "As the Fermi level rises through the gap, the defect's charge goes from +1 to 0. (+1/0) lies 1.53 eV above the valence-band top and 0.03 eV below the conduction-band bottom. No negative state was found to be stable in the gap (but no starting structure put a second electron into the first one's distortion).", "Counting from the valence-band top, the study from r²SCAN's energies, in the same gap, has (+1/0) at 1.36 eV. That study's energy at a charge of 0 isn't plain r²SCAN's, whose self-interaction tends to spread a carrier. The trapped electron's energy is taken from its orbital, as calculated in the same structure without that carrier. Not all of that study's levels are settled.", "At a charge of +1, it has 4 P at 2.27 to 2.35 Å, where Al had 4 P at 2.40 to 2.45 Å. At a charge of 0, with one unpaired electron, it has 4 P at 2.29 to 2.36 Å, where Al had 4 P at 2.40 to 2.45 Å.", "At a charge of −1 the extra electrons spread widely from each of the search's usual starting structures that settled in PBEsol, whose conduction band lies too low. So four distorted starting structures were relaxed again at a k-point where that band lies 0.50 eV higher. The lowest structure that kept those electrons localised wasn't the best at that charge back at the usual k-point. A DX centre isn't ruled out.", "The remaining notes are on the crystal's structure and ground state.", "Learned potentials relaxed some other structures of this formula and put them higher, and DFT didn't calculate them, so one may still be lower."], "on_the_method": {"known_error": "Twenty donors' levels were 0.13 eV from measured ones on average, but the eight deeper than 0.1 eV were 0.3 off and the worst 1.2."}}, "run_times": {"this_property": ["Our DFT code, r²SCAN single point (28 atoms, 20 k-points): 18 s on 4 vCPUs (AMD EPYC).", "Our DFT code, HSE06 single point (28 atoms, 24 k-points): 2.5 min on 32 vCPUs (AMD EPYC).", "Our DFT code, r²SCAN single point with band energies (28 atoms, 32 k-points, bands at 4 k-points): 25 s on 4 vCPUs (AMD EPYC).", "Our DFT code, r²SCAN DFPT Γ-point phonons, permittivity and Born charges with their ground state (28 atoms, 40 k-points, further k-points of its own for the field's response): 2.8 min on 16 vCPUs (AMD EPYC).", "pydefect, finite-size charge corrections, 17 runs: 2 to 4 s each on 4 vCPUs, summing to 44 s.", "Its runs, timed or not, include those on the perfect crystal, and the semilocal search for the defect's structures."]}}